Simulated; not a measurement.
{"material": "amorphous Ta₀.₆Ga₀.₄O₂.₁ on Si", "family": "amorphous insulators on silicon, germanium and other cubic channels", "design": {"channel": "Si", "host": "Ta", "guest": "Ga", "share": 0.4, "nitrogen": 0}, "what": "one periodic stack of amorphous Ta₀.₆Ga₀.₄O₂.₁ and Si(001), with two interfaces", "formula": "Ga15Ta23O96Si88", "method": "A stack is periodic, with two abrupt interfaces on Si(001), and has no native oxide, interlayer, hydrogen or fixed charge. The insulator has just enough extra anions to take the electrons of the faces' cut bonds. The insulator was melted and quenched between the faces by the learned potential PET-MAD, with every mass set to 25 u, under restraints that keep the channel whole, its back bonds free of anions, the anions apart and the film unpolarised. Then r²SCAN relaxed it for up to about eight steps at one k-point, with the channel's inner planes held, and lined up the two sides by the potentials at their atoms. The insulator's edges are medians over 6 cells of the glass alone, which PET-MAD quenched and r²SCAN relaxed. They are from PBE0 with 1/ε∞ of exact exchange, in one snapshot of PET-MAD's zero-point and 300 K vibrations. The channel's edges are HSE06's at r²SCAN's lattice, with the valence edge raised as spin–orbit coupling raises r²SCAN's. The code is our DFT code, but for the channel's lattice and spin–orbit shift and the glass's ε∞, which are VASP's.", "check_against_measurements": {"summary": "This method failed its check, against internal photoemission from one group on 12 channels and photoemission from seven groups on silicon. Between channels, a change in the insulator's conduction edge over the channel's valence edge was 0.68 eV off (root mean square), where 0.5 was allowed and predicting no change gives 0.70. A change of insulator was 0.69 eV off for electrons, against 0.64, and 0.87 for holes, against 0.92. Without silica, both were about twice as far off as predicting no change. Against internal photoemission, the conduction edges of insulators other than silica lay 0.5 eV too low on silicon, on average, and 0.5 eV too high on germanium. Barriers for holes were 0.7 eV too high on average, and Al₂O₃'s and HfO₂'s on silicon 0.9 to 2.3 eV too high. Nine of the alloy channels weren't compared, SiGe among them. The channel's gap, which the barrier for electrons subtracts, is unchecked, as are the density, the permittivity and the bonds.", "properties": {}}, "caveats": ["The potential feels no long-range field, and it sets where the ions near the interface end up, and so the interface's dipole. Melting eight pairs again in r²SCAN moved their mean barriers by up to 0.7 eV, and the standard errors leave that out.", "A stack has a gap if r²SCAN gives it over 0.3 eV at its one k-point. The others are averaged in, and the mean is unsound if they are the majority.", "By our own rule, a cell is partly crystallised if its cations' strongest Bragg peak is over half a perfect crystal's. Glassy ones have 0.15 to 0.4 of it, and some lie between.", "The hybrid's gaps of these glasses can miss those of real films by about 2 eV either way. Silica's is 9.9 eV against a measured 8.9 (Afanas'ev and Stesmans, 2000)."], "against_photoemission": "This very pair wasn't compared. In the check's Ta₂O₅ on Si, the barrier for holes is 0.53 eV above one group's measured value. This design may miss by another amount.", "this_stack": {"electron_barrier_ev": 0.265, "hole_barrier_ev": 4.674, "r2scan_gap_at_one_k_point_ev": 0.02}, "mean_of_all_stacks": {"electron_barrier_ev": 0.589, "hole_barrier_ev": 4.351, "percent_with_a_gap": 80.0}, "partly_crystallised": false, "strongest_bragg_peak_of_the_cations": 0.271, "mean_atom_of_the_channel_faces": {"bonds_to_insulator_anions": 2.062, "bonds_to_insulator_cations": 0.0, "bonds_along_the_face": 0.0, "share_with_under_four_bonds": 0.0}, "largest_force_left_ev_angstrom": 0.132, "quench_ps": 13.8, "structure_from_learned_potential": {"lattice_angstrom": [[10.88, 0.0, 0.0], [0.0, 10.88, 0.0], [0.0, 0.0, 33.078]], "sites_fractional": [["Si", 0.97, 0.983, 0.4074], ["Si", 0.2813, 0.2677, 0.412], ["Si", 0.0243, 0.5246, 0.4138], ["Si", 0.2273, 0.7367, 0.4143], ["Si", 0.5292, 0.025, 0.4062], ["Si", 0.734, 0.2291, 0.412], ["Si", 0.4841, 0.4804, 0.4158], ["Si", 0.7741, 0.7671, 0.4129], ["Si", 0.1293, 0.3756, 0.3732], ["Si", 0.381, 0.13, 0.368], ["Si", 0.1244, 0.8771, 0.3709], ["Si", 0.3762, 0.6266, 0.3743], ["Si", 0.627, 0.3777, 0.3725], ["Si", 0.8689, 0.1259, 0.367], ["Si", 0.6311, 0.8712, 0.3698], ["Si", 0.8802, 0.6255, 0.3711], ["Si", 0.0027, 0.253, 0.3301], ["Si", 0.2511, 0.0012, 0.3298], ["Si", 0.0016, 0.751, 0.3289], ["Si", 0.2517, 0.5018, 0.3306], ["Si", 0.5055, 0.2557, 0.3283], ["Si", 0.7481, 0.9985, 0.3272], ["Si", 0.4987, 0.7489, 0.3305], ["Si", 0.7518, 0.5012, 0.3306], ["Si", 0.125, 0.125, 0.2878], ["Si", 0.375, 0.375, 0.2878], ["Si", 0.125, 0.625, 0.2878], ["Si", 0.375, 0.875, 0.2878], ["Si", 0.625, 0.125, 0.2878], ["Si", 0.875, 0.375, 0.2878], ["Si", 0.625, 0.625, 0.2878], ["Si", 0.875, 0.875, 0.2878], ["Si", 0.0, 0.0, 0.2467], ["Si", 0.25, 0.25, 0.2467], ["Si", 0.0, 0.5, 0.2467], ["Si", 0.25, 0.75, 0.2467], ["Si", 0.5, 0.0, 0.2467], ["Si", 0.75, 0.25, 0.2467], ["Si", 0.5, 0.5, 0.2467], ["Si", 0.75, 0.75, 0.2467], ["Si", 0.125, 0.375, 0.2056], ["Si", 0.375, 0.125, 0.2056], ["Si", 0.125, 0.875, 0.2056], ["Si", 0.375, 0.625, 0.2056], ["Si", 0.625, 0.375, 0.2056], ["Si", 0.875, 0.125, 0.2056], ["Si", 0.625, 0.875, 0.2056], ["Si", 0.875, 0.625, 0.2056], ["Si", 0.0, 0.25, 0.1645], ["Si", 0.25, 0.0, 0.1645], ["Si", 0.0, 0.75, 0.1645], ["Si", 0.25, 0.5, 0.1645], ["Si", 0.5, 0.25, 0.1645], ["Si", 0.75, 0.0, 0.1645], ["Si", 0.5, 0.75, 0.1645], ["Si", 0.75, 0.5, 0.1645], ["Si", 0.125, 0.125, 0.1233], ["Si", 0.375, 0.375, 0.1233], ["Si", 0.125, 0.625, 0.1233], ["Si", 0.375, 0.875, 0.1233], ["Si", 0.625, 0.125, 0.1233], ["Si", 0.875, 0.375, 0.1233], ["Si", 0.625, 0.625, 0.1233], ["Si", 0.875, 0.875, 0.1233], ["Si", 0.0022, 0.9982, 0.0826], ["Si", 0.2501, 0.2503, 0.082], ["Si", 0.0042, 0.5, 0.0829], ["Si", 0.2494, 0.7479, 0.0812], ["Si", 0.5039, 0.0017, 0.0812], ["Si", 0.7444, 0.2477, 0.0812], ["Si", 0.5019, 0.4958, 0.081], ["Si", 0.7458, 0.7533, 0.082], ["Si", 0.1287, 0.3761, 0.0407], ["Si", 0.3685, 0.1182, 0.0425], ["Si", 0.1213, 0.8723, 0.04], ["Si", 0.3779, 0.622, 0.0405], ["Si", 0.6127, 0.3619, 0.0372], ["Si", 0.8736, 0.1196, 0.0429], ["Si", 0.6296, 0.8819, 0.038], ["Si", 0.873, 0.6237, 0.0444], ["Si", 0.9771, 0.2656, 0.0056], ["Si", 0.2672, 0.9762, 0.0006], ["Si", 0.9742, 0.7632, 0.0018], ["Si", 0.2733, 0.4807, 0.9989], ["Si", 0.4943, 0.2935, 0.978], ["Si", 0.7823, 0.9829, 0.996], ["Si", 0.4805, 0.7716, 0.0019], ["Si", 0.7721, 0.4749, 0.0055], ["Ta", 0.9071, 0.4304, 0.5822], ["Ta", 0.6605, 0.2508, 0.6261], ["Ga", 0.0235, 0.2881, 0.917], ["O", 0.0295, 0.2547, 0.5082], ["O", 0.2847, 0.8251, 0.5602], ["O", 0.5033, 0.7653, 0.5029], ["O", 0.3979, 0.0077, 0.5297], ["O", 0.661, 0.1627, 0.8798], ["O", 0.6404, 0.3863, 0.7393], ["O", 0.2917, 0.9809, 0.8721], ["O", 0.4122, 0.216, 0.8845], ["O", 0.4985, 0.4769, 0.6862], ["O", 0.7932, 0.8301, 0.726], ["Ga", 0.5052, 0.3715, 0.7764], ["Ga", 0.3727, 0.1001, 0.7494], ["Ga", 0.2709, 0.8193, 0.8562], ["Ta", 0.6982, 0.2168, 0.7369], ["O", 0.2739, 0.8001, 0.4571], ["O", 0.073, 0.3791, 0.595], ["O", 0.9069, 0.2113, 0.884], ["Ta", 0.5558, 0.7955, 0.9041], ["O", 0.9758, 0.4569, 0.9196], ["Ta", 0.7963, 0.7298, 0.7716], ["O", 0.2603, 0.9664, 0.7587], ["Ta", 0.5764, 0.3204, 0.8821], ["O", 0.6758, 0.6623, 0.8916], ["O", 0.29, 0.3394, 0.649], ["O", 0.3612, 0.8399, 0.653], ["Ta", 0.9135, 0.2017, 0.8257], ["O", 0.5215, 0.7303, 0.6039], ["O", 0.1397, 0.7485, 0.8872], ["O", 0.5282, 0.3466, 0.608], ["O", 0.8727, 0.3691, 0.9944], ["O", 0.5359, 0.5277, 0.4586], ["Ga", 0.2894, 0.8872, 0.7051], ["Ta", 0.1704, 0.2592, 0.6216], ["O", 0.9161, 0.9568, 0.6546], ["O", 0.0083, 0.0613, 0.4454], ["O", 0.6283, 0.1256, 0.4226], ["O", 0.4231, 0.5177, 0.7682], ["O", 0.1592, 0.4976, 0.7645], ["Ta", 0.9807, 0.8157, 0.863], ["O", 0.4411, 0.4455, 0.8878], ["O", 0.3264, 0.5821, 0.629], ["O", 0.9325, 0.653, 0.8862], ["O", 0.0211, 0.2059, 0.9637], ["Ta", 0.1413, 0.3122, 0.7821], ["O", 0.865, 0.5894, 0.5929], ["O", 0.0748, 0.1858, 0.662], ["O", 0.7504, 0.5429, 0.961], ["O", 0.8615, 0.7788, 0.8225], ["Ga", 0.0802, 0.8855, 0.6362], ["Ta", 0.3619, 0.069, 0.9161], ["O", 0.1271, 0.6302, 0.4255], ["O", 0.6627, 0.6135, 0.5412], ["O", 0.7903, 0.277, 0.4536], ["O", 0.6822, 0.9038, 0.8815], ["O", 0.5344, 0.7324, 0.9571], ["O", 0.5608, 0.3446, 0.8261], ["O", 0.2564, 0.1616, 0.5858], ["O", 0.244, 0.2146, 0.7485], ["O", 0.8543, 0.042, 0.8355], ["Ta", 0.7955, 0.5499, 0.9071], ["O", 0.7261, 0.7142, 0.4552], ["O", 0.6973, 0.5982, 0.7573], ["O", 0.7347, 0.4157, 0.8803], ["O", 0.3798, 0.3751, 0.4246], ["O", 0.6784, 0.593, 0.6456], ["O", 0.3673, 0.8662, 0.9933], ["Ta", 0.0949, 0.5941, 0.9192], ["Ta", 0.2368, 0.9977, 0.5576], ["O", 0.4396, 0.1601, 0.9653], ["O", 0.1427, 0.9531, 0.6834], ["O", 0.1451, 0.7354, 0.6282], ["Ta", 0.6948, 0.67, 0.5923], ["O", 0.944, 0.6325, 0.7557], ["O", 0.8745, 0.8666, 0.9871], ["O", 0.1836, 0.2657, 0.9009], ["O", 0.5639, 0.7182, 0.7045], ["O", 0.0116, 0.3335, 0.7402], ["Ga", 0.4223, 0.4421, 0.6391], ["O", 0.9923, 0.0002, 0.7454], ["O", 0.4238, 0.7561, 0.8731], ["O", 0.5021, 0.2087, 0.7553], ["O", 0.633, 0.8173, 0.7806], ["O", 0.0996, 0.9792, 0.5931], ["O", 0.0163, 0.3507, 0.8228], ["Ta", 0.6195, 0.8924, 0.7307], ["O", 0.2834, 0.3471, 0.8165], ["O", 0.2438, 0.1929, 0.4517], ["Ga", 0.1133, 0.9898, 0.7842], ["O", 0.0228, 0.6936, 0.9612], ["O", 0.6292, 0.2252, 0.6789], ["Ga", 0.3328, 0.7423, 0.6047], ["Ga", 0.6142, 0.6437, 0.4876], ["O", 0.4703, 0.9638, 0.4475], ["Ta", 0.7778, 0.0409, 0.8929], ["O", 0.4477, 0.9609, 0.7203], ["Ga", 0.9141, 0.342, 0.4825], ["Ta", 0.6462, 0.5481, 0.7022], ["Ta", 0.9735, 0.4937, 0.7229], ["Ga", 0.202, 0.6281, 0.6659], ["O", 0.8756, 0.8744, 0.4219], ["O", 0.9315, 0.9299, 0.8993], ["O", 0.0741, 0.1461, 0.8035], ["O", 0.585, 0.3326, 0.9413], ["O", 0.849, 0.4059, 0.5326], ["Ta", 0.395, 0.8827, 0.4893], ["O", 0.7572, 0.0412, 0.9507], ["O", 0.8226, 0.4825, 0.6978], ["O", 0.1592, 0.0104, 0.5101], ["O", 0.2081, 0.5388, 0.9583], ["O", 0.966, 0.4758, 0.455], ["O", 0.7026, 0.0971, 0.606], ["O", 0.1923, 0.5109, 0.878], ["Ga", 0.1076, 0.144, 0.4782], ["Ta", 0.2934, 0.3709, 0.8731], ["O", 0.2767, 0.7188, 0.8082], ["O", 0.8451, 0.1683, 0.7042], ["O", 0.2377, 0.0261, 0.9549], ["Ta", 0.9814, 0.0682, 0.695], ["O", 0.6701, 0.0483, 0.7465], ["O", 0.6396, 0.9172, 0.6671], ["Ta", 0.285, 0.6138, 0.766], ["O", 0.0988, 0.8826, 0.8259], ["O", 0.2607, 0.7063, 0.7157], ["O", 0.0828, 0.5236, 0.6811], ["O", 0.762, 0.8261, 0.5941], ["O", 0.4853, 0.9536, 0.921], ["O", 0.7959, 0.2415, 0.7847], ["Ga", 0.5246, 0.7955, 0.6556], ["O", 0.3763, 0.3867, 0.9808], ["O", 0.8074, 0.3402, 0.6182], ["Ga", 0.7581, 0.9532, 0.6297]]}, "structure_after_r2scan": {"lattice_angstrom": [[10.88, 0.0, 0.0], [0.0, 10.88, 0.0], [0.0, 0.0, 33.078]], "sites_fractional": [["Si", 0.9693, 0.9848, 0.4065], ["Si", 0.2796, 0.2684, 0.412], ["Si", 0.0256, 0.5239, 0.4124], ["Si", 0.2261, 0.7357, 0.4131], ["Si", 0.5284, 0.0258, 0.4056], ["Si", 0.7322, 0.229, 0.4107], ["Si", 0.482, 0.4801, 0.4141], ["Si", 0.7764, 0.7687, 0.4119], ["Si", 0.1291, 0.3747, 0.3726], ["Si", 0.3787, 0.1295, 0.3683], ["Si", 0.1243, 0.8782, 0.3709], ["Si", 0.3753, 0.6272, 0.3736], ["Si", 0.626, 0.3778, 0.3719], ["Si", 0.8682, 0.1265, 0.3663], ["Si", 0.6301, 0.871, 0.3701], ["Si", 0.8802, 0.6254, 0.3709], ["Si", 0.0024, 0.2527, 0.3296], ["Si", 0.2509, 0.0009, 0.3294], ["Si", 0.0018, 0.7511, 0.3289], ["Si", 0.2514, 0.5012, 0.3302], ["Si", 0.5042, 0.2545, 0.3283], ["Si", 0.7473, 0.9981, 0.3271], ["Si", 0.4989, 0.7489, 0.3301], ["Si", 0.7517, 0.5013, 0.3301], ["Si", 0.125, 0.125, 0.2878], ["Si", 0.375, 0.375, 0.2878], ["Si", 0.125, 0.625, 0.2878], ["Si", 0.375, 0.875, 0.2878], ["Si", 0.625, 0.125, 0.2878], ["Si", 0.875, 0.375, 0.2878], ["Si", 0.625, 0.625, 0.2878], ["Si", 0.875, 0.875, 0.2878], ["Si", 0.0, 0.0, 0.2467], ["Si", 0.25, 0.25, 0.2467], ["Si", 0.0, 0.5, 0.2467], ["Si", 0.25, 0.75, 0.2467], ["Si", 0.5, 0.0, 0.2467], ["Si", 0.75, 0.25, 0.2467], ["Si", 0.5, 0.5, 0.2467], ["Si", 0.75, 0.75, 0.2467], ["Si", 0.125, 0.375, 0.2056], ["Si", 0.375, 0.125, 0.2056], ["Si", 0.125, 0.875, 0.2056], ["Si", 0.375, 0.625, 0.2056], ["Si", 0.625, 0.375, 0.2056], ["Si", 0.875, 0.125, 0.2056], ["Si", 0.625, 0.875, 0.2056], ["Si", 0.875, 0.625, 0.2056], ["Si", 0.0, 0.25, 0.1645], ["Si", 0.25, 0.0, 0.1645], ["Si", 0.0, 0.75, 0.1645], ["Si", 0.25, 0.5, 0.1645], ["Si", 0.5, 0.25, 0.1645], ["Si", 0.75, 0.0, 0.1645], ["Si", 0.5, 0.75, 0.1645], ["Si", 0.75, 0.5, 0.1645], ["Si", 0.125, 0.125, 0.1233], ["Si", 0.375, 0.375, 0.1233], ["Si", 0.125, 0.625, 0.1233], ["Si", 0.375, 0.875, 0.1233], ["Si", 0.625, 0.125, 0.1233], ["Si", 0.875, 0.375, 0.1233], ["Si", 0.625, 0.625, 0.1233], ["Si", 0.875, 0.875, 0.1233], ["Si", 0.0025, 0.9982, 0.0828], ["Si", 0.2499, 0.2504, 0.0823], ["Si", 0.0044, 0.4997, 0.0828], ["Si", 0.2492, 0.7487, 0.0812], ["Si", 0.5015, 0.0025, 0.0819], ["Si", 0.7435, 0.249, 0.0811], ["Si", 0.501, 0.4966, 0.0808], ["Si", 0.7465, 0.7529, 0.0824], ["Si", 0.1294, 0.3763, 0.0404], ["Si", 0.3713, 0.123, 0.0427], ["Si", 0.1224, 0.8741, 0.0398], ["Si", 0.3764, 0.6226, 0.04], ["Si", 0.6123, 0.3646, 0.0366], ["Si", 0.8745, 0.1215, 0.0435], ["Si", 0.6275, 0.8817, 0.0391], ["Si", 0.8739, 0.6243, 0.0445], ["Si", 0.977, 0.2672, 0.0055], ["Si", 0.2701, 0.9804, 0.0015], ["Si", 0.9753, 0.7637, 0.0025], ["Si", 0.2721, 0.4813, 0.9983], ["Si", 0.4938, 0.2945, 0.9781], ["Si", 0.7818, 0.981, 0.9992], ["Si", 0.4795, 0.7735, 0.0023], ["Si", 0.7731, 0.4772, 0.0055], ["Ta", 0.895, 0.416, 0.5801], ["Ta", 0.647, 0.2273, 0.6243], ["Ga", 0.0222, 0.2897, 0.9164], ["O", 0.0216, 0.2517, 0.5088], ["O", 0.2791, 0.8177, 0.5581], ["O", 0.5056, 0.7666, 0.5008], ["O", 0.3903, 0.003, 0.5297], ["O", 0.6687, 0.1609, 0.8805], ["O", 0.6459, 0.3748, 0.7403], ["O", 0.2916, 0.9824, 0.8721], ["O", 0.4137, 0.2171, 0.8841], ["O", 0.4986, 0.455, 0.6865], ["O", 0.7813, 0.8105, 0.7244], ["Ga", 0.5066, 0.3604, 0.7759], ["Ga", 0.3653, 0.0975, 0.7475], ["Ga", 0.2666, 0.8218, 0.8551], ["Ta", 0.7031, 0.2049, 0.7358], ["O", 0.2734, 0.7986, 0.4562], ["O", 0.0589, 0.3664, 0.5956], ["O", 0.9076, 0.2021, 0.8852], ["Ta", 0.5532, 0.7972, 0.9043], ["O", 0.9758, 0.4599, 0.9171], ["Ta", 0.7825, 0.7246, 0.7727], ["O", 0.2521, 0.9647, 0.7554], ["Ta", 0.5795, 0.3186, 0.8817], ["O", 0.6737, 0.6641, 0.8914], ["O", 0.2773, 0.3302, 0.6499], ["O", 0.3633, 0.8219, 0.6527], ["Ta", 0.9155, 0.186, 0.8264], ["O", 0.5103, 0.7201, 0.5987], ["O", 0.1346, 0.7529, 0.886], ["O", 0.5142, 0.3256, 0.6085], ["O", 0.8732, 0.3714, 0.9939], ["O", 0.5345, 0.5276, 0.4569], ["Ga", 0.2848, 0.8775, 0.702], ["Ta", 0.1599, 0.2486, 0.6216], ["O", 0.9048, 0.9393, 0.6527], ["O", 0.0052, 0.0685, 0.4437], ["O", 0.6278, 0.1252, 0.4222], ["O", 0.4246, 0.5074, 0.7674], ["O", 0.1624, 0.4952, 0.767], ["Ta", 0.973, 0.8281, 0.8625], ["O", 0.4453, 0.4456, 0.8853], ["O", 0.3304, 0.572, 0.6307], ["O", 0.9298, 0.6621, 0.8867], ["O", 0.0177, 0.2077, 0.9631], ["Ta", 0.1374, 0.3112, 0.7818], ["O", 0.8386, 0.5655, 0.5978], ["O", 0.0669, 0.1685, 0.6607], ["O", 0.7528, 0.546, 0.9606], ["O", 0.8605, 0.7751, 0.8215], ["Ga", 0.0642, 0.8632, 0.6332], ["Ta", 0.3615, 0.0715, 0.9164], ["O", 0.1268, 0.6299, 0.4253], ["O", 0.6604, 0.6091, 0.5379], ["O", 0.7861, 0.2782, 0.4526], ["O", 0.6866, 0.9043, 0.8839], ["O", 0.5335, 0.7342, 0.9571], ["O", 0.5646, 0.3367, 0.8255], ["O", 0.2464, 0.1497, 0.5864], ["O", 0.2412, 0.2171, 0.7476], ["O", 0.8785, 0.0186, 0.839], ["Ta", 0.7949, 0.5538, 0.9066], ["O", 0.7308, 0.7143, 0.4545], ["O", 0.6874, 0.5872, 0.7603], ["O", 0.7347, 0.4174, 0.8803], ["O", 0.3785, 0.3755, 0.4243], ["O", 0.6516, 0.6146, 0.6491], ["O", 0.3684, 0.8692, 0.9923], ["Ta", 0.0933, 0.5992, 0.9182], ["Ta", 0.2278, 0.9894, 0.5564], ["O", 0.4434, 0.1611, 0.9633], ["O", 0.1331, 0.9322, 0.6806], ["O", 0.1471, 0.7193, 0.6252], ["Ta", 0.683, 0.663, 0.5894], ["O", 0.9343, 0.6261, 0.7559], ["O", 0.8731, 0.866, 0.9885], ["O", 0.1844, 0.2688, 0.902], ["O", 0.5411, 0.705, 0.7101], ["O", 0.0032, 0.3419, 0.7425], ["Ga", 0.415, 0.4254, 0.6398], ["O", 0.9813, 0.9759, 0.7442], ["O", 0.4204, 0.7603, 0.8734], ["O", 0.4975, 0.1993, 0.7557], ["O", 0.6258, 0.8149, 0.7805], ["O", 0.0918, 0.9623, 0.5914], ["O", 0.0169, 0.3357, 0.825], ["Ta", 0.6074, 0.882, 0.7283], ["O", 0.278, 0.3411, 0.8176], ["O", 0.2406, 0.1992, 0.4529], ["Ga", 0.1053, 0.9799, 0.7813], ["O", 0.0218, 0.6951, 0.9612], ["O", 0.6351, 0.2133, 0.6787], ["Ga", 0.3255, 0.7333, 0.6028], ["Ga", 0.6139, 0.6445, 0.4845], ["O", 0.4671, 0.968, 0.4472], ["Ta", 0.783, 0.0392, 0.8973], ["O", 0.4408, 0.9572, 0.7184], ["Ga", 0.9119, 0.3415, 0.4806], ["Ta", 0.635, 0.5407, 0.7049], ["Ta", 0.9597, 0.4953, 0.7212], ["Ga", 0.2023, 0.6193, 0.6656], ["O", 0.8762, 0.8765, 0.422], ["O", 0.933, 0.9269, 0.9051], ["O", 0.0706, 0.1387, 0.7991], ["O", 0.5843, 0.3334, 0.9407], ["O", 0.8451, 0.4121, 0.529], ["Ta", 0.3937, 0.8818, 0.4882], ["O", 0.755, 0.0419, 0.9537], ["O", 0.809, 0.4856, 0.6947], ["O", 0.1514, 0.0069, 0.5089], ["O", 0.2055, 0.5408, 0.9577], ["O", 0.97, 0.473, 0.4539], ["O", 0.6745, 0.0695, 0.6061], ["O", 0.1953, 0.5138, 0.8779], ["Ga", 0.1045, 0.1447, 0.4782], ["Ta", 0.2942, 0.3722, 0.8734], ["O", 0.2809, 0.718, 0.8073], ["O", 0.8506, 0.1657, 0.7066], ["O", 0.2384, 0.0299, 0.9555], ["Ta", 0.9761, 0.0479, 0.6936], ["O", 0.6685, 0.0353, 0.7423], ["O", 0.6319, 0.8866, 0.6664], ["Ta", 0.2891, 0.6088, 0.7662], ["O", 0.1019, 0.8835, 0.8261], ["O", 0.2581, 0.698, 0.7159], ["O", 0.0749, 0.5249, 0.6816], ["O", 0.7583, 0.8134, 0.5908], ["O", 0.4856, 0.9557, 0.9206], ["O", 0.7927, 0.2172, 0.788], ["Ga", 0.523, 0.755, 0.655], ["O", 0.3739, 0.3871, 0.9792], ["O", 0.7941, 0.3089, 0.6098], ["Ga", 0.7473, 0.934, 0.6289]]}, "definitions": "The barrier for holes is the channel's valence edge less the insulator's, and that for electrons is the insulator's conduction edge less the channel's. By our own rule, the glass's valence edge passes over one filled level for every 20 anions, which in oxides usually puts it 0.2 to 0.7 eV under the highest, and with nitrogen can put it further. Its conduction edge passes over up to as many empty levels that are spread over fewer than ten atoms.", "run_times": ["r²SCAN and HSE06 on the channel's crystal in our DFT code (8 atoms): 26 s on 16 vCPUs (Intel Xeon).", "melt, quench and vibrations of the glass with PET-MAD, 6 runs (105 atoms): 2,636 to 2,889 s each on 4 vCPUs (AMD EPYC).", "r²SCAN relaxation of the glass in our DFT code, 6 runs (105 atoms): 192 to 932 s each on 16 vCPUs (AMD EPYC, Intel Xeon).", "levels of the glass in our DFT code, once with HSE06 and twice with dielectric-dependent PBE0, 6 runs (105 atoms): 303 to 545 s each on 16 vCPUs (AMD EPYC, Intel Xeon).", "melt and quench of the insulator on the channel with PET-MAD, 10 runs (222 atoms): 634 to 1,440 s each on 16 vCPUs (AMD EPYC, Intel Xeon).", "r²SCAN relaxation of the stack in our DFT code, 10 runs (222 atoms): 136 to 588 s each on 16 vCPUs (AMD EPYC, Intel Xeon)."]}